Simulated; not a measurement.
{"kind": "a ferroelectric domain wall's energy and its barrier to moving", "material": "CuBr", "phase": "wurtzite (P6₃mc), whose non-polar parent has flat hexagonal layers. That phase is assumed, and needn't be the stable one, nor switch in practice", "condition": "a bulk crystal strained across its polar axis, by −3% in both directions, with c relaxed, as in a film", "wall": "180° wall on (21-30), an IDB* with a kink every 2½ cells, whose step moves those kinks", "method": "Plane-wave PAW DFT at 0 K, with no applied field and no zero-point energy, in our DFT code, whose builds are named with the runs below. The main method is r²SCAN+rVV10, on whose forces the structures were relaxed. The periodic cell has 108 sites and two walls, and is 34 Å long. Its first two vectors are the single domain's, and its third was free, under that domain's own stress, so that the energies are enthalpies. The two domains were joined at a plane and relaxed, from 3 starts. The learned potential PET-MAD then relaxed 15 shaken or shifted copies of one wall, and DFT tried 3 of the other forms that it found. In these soft halides the lower structures that such a search finds are mostly no single flat wall, as further rows reverse or cations leave their columns, though some are another form of one. So the wall was kept as the plain join relaxed, in every method. The step is a climbing elastic band of 9 images, on which one wall moves by 1.25 Å to its next like place, everywhere at once. PET-MAD relaxed 4 starting paths, and DFT 1 of them, with steps that the potential proposed. All that was done again in r²SCAN and PBEsol, each from its own relaxed crystal. The values in LDA and HSE06 are single points on the main method's structures, stretched to each one's own lattice, which tend to agree better than separate relaxations would. Our DFT code's energies are on a 3×2×1 k-mesh through Γ, where the relaxations had it shifted, at a cutoff of 450 eV (360 in HSE06). Its search for lower electronic states was on for each of those points, which were closed shells, without spin. A real wall moves far more easily, by small nuclei and with the help of heat.", "numerical_checks": "In a few early wurtzites and PbTiO₃, VASP's wall energies and barriers on the same structures lay within 3% of these. In 19 walls a search three times as wide changed no energy by over 0.1%, and lowered no barrier by over 3.4 mJ/m² (7%). In short cells of 17 wurtzites and PbTiO₃ the RPA's wall energies lay 3 to 14% over r²SCAN's, and its barriers within 9%. In AgI, CuI and CuBr its energies were 25 to 290% higher, and its barriers up to 41%. In nine fluorites its energies lay within 3%, but for the Pbca wall's, which were about 10 mJ/m² (35 to 71%) lower, and its barriers were up to 54% higher. In longer cells GaN's values moved by under 1%, and the energy and barrier of PbTiO₃'s 90° wall by 1.5 and 11%.", "series": ["The 180° wall on (21-30), an IDB* with a kink every 2½ cells, whose step moves those kinks, in bulk CuBr that is strained across its polar axis, changing the biaxial strain"], "lab_check": "No measured barrier or binding energy was found, nor any directly measured wall energy, so those are unchecked. The main method met five of six marks on walls' structure and gap, which were set beforehand. At GaN's (10-10) wall one domain's Ga layers lie 7.5 pm along c from the other's N layers, against a measured 8 ± 1 (7% less), and the wall expands by 4.7 pm, against 0 ± 4, which is the miss (1.7% of the planes' spacing; Labat et al., doi:10.1021/acsnano.5b03857). That plane is lower than (11-20), as is seen. The gap there is unchanged within 0.4%, where luminescence suggests a fall of 0.55% (arXiv:1607.04036). That met its mark only barely, so small changes of a gap shouldn't be trusted. In GaN with 31% Sc, the steps between facing columns are 2% larger for the metals, and 15% smaller for N, than those imaged in a film that its authors modelled at that share (arXiv:2312.08645).", "doubts": ["Some of these results are doubtful; see the notes after them."], "wall_energy_mJ_per_m2": {"r²SCAN+rVV10": -2.6, "r²SCAN": 5.3, "PBEsol": -4.1, "LDA": 0.8, "HSE06": 70.6}, "lower_structures_that_aren't_counted": "The search, or a dip in a band, lowered the cell by 27 mJ/m² in r²SCAN+rVV10, 14 mJ/m² in r²SCAN and 205 mJ/m² in PBEsol, so the plain join is only metastable there.", "barrier_to_one_step_mJ_per_m2": {"r²SCAN+rVV10": 31.9, "r²SCAN": 34.9, "PBEsol": 34.5, "LDA": 43.3, "HSE06": 37.5}, "agreement": "The methods disagree on the sign of the wall's energy, and span 106% of the largest value. The methods agree on the sign of the barrier, and span 26% of the largest value.", "frame": "The wall lies in the xy plane, with the domain A above it and B below, and a step moves it upwards, so that B grows. From the non-polar parent, A's cations are shifted against its anions towards +x, and B's towards −x, and at a 90° wall both towards +z as well. A row is a line of atoms along x.", "in_r²SCAN+rVV10": {"single_domain": {"lattice_Å": {"a": 3.833, "c": 6.76}, "tensile_stress_GPa": {"a": -2.0, "c": 0.0}, "change_of_polarisation_as_the_wall_passes_by_Berry_phases_µC_per_cm2": 69.3}, "expansion_across_the_wall_pm": -8, "offset_of_A's_cation_lattice_from_B's_along_x_and_y_pm": [232, -2], "rows_across_the_wall": {"columns": "element, height above the wall (Å), shift along x (Å) from the middle of its three anions in the basal plane and the two along c", "rows": ["Cu -7.9 -1.001", "Cu -7.1 -0.998", "Cu -6.7 -0.995", "Cu -5.9 -0.995", "Cu -5.4 -1.006", "Cu -4.6 -1.005", "Cu -4.2 -1.006", "Cu -3.3 -0.981", "Cu -2.9 -0.981", "Cu -2.1 -0.964", "Cu -1.7 -1.103", "Cu -0.8 -1.081", "Cu -0.4 -1.082", "Cu 0.4 1.082", "Cu 0.8 1.081", "Cu 1.7 1.103", "Cu 2.1 0.965", "Cu 2.9 0.982", "Cu 3.3 0.980", "Cu 4.2 1.006", "Cu 4.6 1.005", "Cu 5.4 1.007", "Cu 5.9 0.995", "Cu 6.7 0.996", "Cu 7.1 0.996", "Cu 7.9 0.998", "Cu 8.4 1.002"]}, "bonds_and_charges": {"about": "An ion's neighbours are the counter-ions within 1.27 times the mean of its three shortest bonds.", "in_a_domain": {"Cu": {"ions_by_number_of_neighbours": {"4": 2}, "shortest_mean_longest_bond_Å": [2.381, 2.416, 2.428], "least_and_most_Bader_charge": [0.53, 0.53]}, "Br": {"least_and_most_Bader_charge": [-0.53, -0.53]}}, "within_2.9_Å_of_the_wall": {"Cu": {"ions_by_number_of_neighbours": {"4": 8}, "shortest_mean_longest_bond_Å": [2.373, 2.439, 2.586], "least_and_most_Bader_charge": [0.5, 0.53]}, "Br": {"least_and_most_Bader_charge": [-0.52, -0.51]}}, "the_same_at_the_top_of_the_step": {"Cu": {"ions_by_number_of_neighbours": {"4": 9}, "shortest_mean_longest_bond_Å": [2.35, 2.449, 2.941], "least_and_most_Bader_charge": [0.49, 0.53]}, "Br": {"least_and_most_Bader_charge": [-0.52, -0.48]}}}, "step": {"wall's_area_in_the_cell_Å2": 68.5, "images'_energies_meV": [0, 64, 139, 58, 29, -25, 29, 56, 139, 63, 0], "share_of_the_step's_dipole_by_formal_charges": [0.0, 0.02, 0.12, 0.2, 0.36, 0.5, 0.64, 0.8, 0.88, 0.98, 1.0], "furthest_move": "Cu, by 2.30 Å", "order": "The cell's 2 moving rows go one after another."}}, "in_r²SCAN": {"lattice_Å": {"a": 3.863, "c": 6.779}, "tensile_stress_GPa": {"a": -2.1, "c": 0.0}, "change_of_polarisation_as_the_wall_passes_by_Berry_phases_µC_per_cm2": 67.6}, "in_PBEsol": {"lattice_Å": {"a": 3.818, "c": 6.694}, "tensile_stress_GPa": {"a": -2.2, "c": 0.0}, "change_of_polarisation_as_the_wall_passes_by_Berry_phases_µC_per_cm2": 68.8}, "band_edges": {"about": "On the k-mesh, with the potentials lined up in the middles of the domains.", "r²SCAN+rVV10": {"gap_of_a_single_domain_eV": 0.952, "gap_of_the_cell_with_walls_eV": 0.966, "shifts_of_its_valence_and_conduction_edges_eV": [-0.03, -0.02]}, "HSE06": {"gap_of_a_single_domain_eV": 2.211, "gap_of_the_cell_with_walls_eV": 2.203, "shifts_of_its_valence_and_conduction_edges_eV": [-0.03, -0.04]}}, "structure_in_r²SCAN+rVV10": {"about": "The atoms within 5.5 Å of the plane where the domains were joined, in Å.", "cell": [[6.76, 0.0, 0.0], [0.0, 10.14, 0.0], [-0.002, 3.574, 33.713]], "atoms": ["Cu 2.192 2.171 -5.433", "Br -0.186 2.189 -5.390", "Cu -1.187 6.563 -4.579", "Br 3.194 6.519 -4.559", "Cu 2.192 8.692 -4.142", "Br -0.188 8.721 -4.110", "Cu -1.160 2.950 -3.293", "Br 3.214 2.896 -3.346", "Cu 2.222 5.053 -2.874", "Br -0.164 5.115 -2.908", "Cu -1.149 9.424 -1.981", "Br 3.217 9.393 -2.052", "Cu 2.154 1.406 -1.752", "Br -0.215 1.483 -1.618", "Cu -1.204 5.844 -0.837", "Br 3.178 5.758 -0.773", "Cu 2.179 7.937 -0.395", "Br -0.196 7.981 -0.309", "Cu 1.149 2.201 0.394", "Br 3.524 2.158 0.309", "Cu 4.532 4.297 0.829", "Br 0.150 4.381 0.766", "Cu 1.174 8.733 1.749", "Br 3.543 8.655 1.618", "Cu 4.478 0.714 1.979", "Br 0.111 0.746 2.052", "Cu 1.106 5.088 2.866", "Br 3.492 5.026 2.901", "Cu 4.488 7.190 3.296", "Br 0.115 7.244 3.345", "Cu 1.136 1.444 4.144", "Br 3.516 1.416 4.109", "Cu 4.515 3.576 4.568", "Br 0.135 3.619 4.550", "Cu 1.138 7.968 5.431", "Br 3.516 7.949 5.393"]}, "notes_on_the_results": {"doubts": ["The values are those of the plain join, though the search found a lower structure in at least one functional.", "In r²SCAN+rVV10: The band passes a form that lies at least 25 meV below both its ends (15% of its height), which the values leave out.", "In r²SCAN: The band passes a form that lies at least 22 meV below both its ends (13% of its height), which the values leave out.", "In PBEsol: The band passes a form that lies at least 35 meV below both its ends (19% of its height), which the values leave out.", "A barrier is its band's top over that join, and the images can step over a well. "]}, "run_times": ["r²SCAN+rVV10 relaxation of the unit cell in our DFT code, with starts or steps proposed by the learned potential PET-MAD, and its Berry phases, 2 runs (4 atoms): 33 to 62 s each on 8 vCPUs (AMD EPYC, Intel Xeon).", "r²SCAN+rVV10 relaxations and elastic bands of a clean wall in our DFT code, with starts or steps proposed by the learned potential PET-MAD, 2 runs (108 atoms): 2,020 to 12,523 s each on 16 vCPUs (AMD EPYC, Intel Xeon).", "r²SCAN+rVV10 single points in our DFT code, with a search for lower electronic states (108 atoms): 700 s on 16 vCPUs (Intel Xeon).", "LDA relaxation of the unit cell in our DFT code, with starts or steps proposed by the learned potential PET-MAD, and its Berry phases, 2 runs (4 atoms): 103 to 112 s each on 8 vCPUs (Intel Xeon).", "LDA single points in our DFT code, with a search for lower electronic states (108 atoms): 113 s on 16 vCPUs (AMD EPYC).", "HSE06 relaxation of the unit cell in our DFT code, with starts or steps proposed by the learned potential PET-MAD, 2 runs (4 atoms): 68 to 84 s each on 8 vCPUs (Intel Xeon).", "HSE06 single points in our DFT code, with a search for lower electronic states (108 atoms): 71 s on one H100.", "r²SCAN relaxation of the unit cell in our DFT code, with starts or steps proposed by the learned potential PET-MAD, and its Berry phases, 2 runs (4 atoms): 33 to 36 s each on 8 vCPUs (AMD EPYC).", "r²SCAN relaxations and elastic bands of a clean wall in our DFT code, with starts or steps proposed by the learned potential PET-MAD, 2 runs (108 atoms): 1,918 to 9,952 s each on 16 vCPUs (AMD EPYC, Intel Xeon Platinum 8488C).", "r²SCAN single points in our DFT code, with a search for lower electronic states (108 atoms): 398 s on 16 vCPUs (AMD EPYC).", "PBEsol relaxation of the unit cell in our DFT code, with starts or steps proposed by the learned potential PET-MAD, and its Berry phases, 2 runs (4 atoms): 54 to 64 s each on 8 vCPUs (AMD EPYC, Intel Xeon).", "PBEsol relaxations and elastic bands of a clean wall in our DFT code, with starts or steps proposed by the learned potential PET-MAD, 2 runs (108 atoms): 1,352 to 7,627 s each on 16 vCPUs (AMD EPYC).", "PBEsol single points in our DFT code, with a search for lower electronic states (108 atoms): 154 s on 16 vCPUs (Intel Xeon)."]}